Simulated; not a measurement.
{"material": "amorphous In₃SbTe₂", "nominal_atomic_percent": {"In": 50.0, "Sb": 16.67, "Te": 33.33}, "how_its_cells_were_made": "A learned potential (a NEP) cooled 6 melts of about 102 atoms (starting temperature 1200 K) at 0.7 to 2.1 K/ps, under 0.3 GPa, and another, PET-MAD, annealed them. VASP, in r²SCAN+rVV10 without spin, then relaxed each glass's atoms and volume at 0 K. The melts were cooled under a load, which was chosen to bring six trial glasses near their measured densities. So fast a quench leaves more disorder than a real glass has, and the composition may really crystallise or unmix.", "cell": "Number 5 of 6. One cell's values scatter about the glass's.", "atoms_in_the_cell": {"In": 51, "Sb": 17, "Te": 34}, "structure": {"method": "A learned potential's quench, last relaxed in r²SCAN+rVV10 by our DFT code.", "cubic_cell_side_angstrom": 14.844, "positions_angstrom": {"In": [[12.48, 8.67, 0.1], [8.31, 6.86, 10.15], [1.27, 5.11, 1.61], [4.94, 4.88, 8.31], [7.59, 12.25, 12.52], [7.17, 1.31, 7.82], [10.83, 4.44, 13.51], [3.9, 6.23, 1.21], [6.9, 2.91, 5.41], [3.62, 11.98, 13.55], [9.01, 13.23, 5.94], [0.57, 12.22, 5.52], [4.66, 13.94, 4.0], [3.35, 7.8, 12.4], [7.15, 5.65, 4.55], [11.86, 5.33, 4.0], [13.15, 14.53, 8.56], [0.29, 6.77, 9.6], [2.02, 8.57, 6.75], [12.03, 14.6, 14.41], [9.72, 8.38, 13.68], [9.02, 9.65, 2.89], [14.11, 3.49, 0.33], [11.38, 11.09, 6.56], [0.42, 9.47, 0.63], [7.51, 13.61, 9.81], [12.56, 10.51, 12.67], [10.88, 8.21, 7.31], [2.54, 1.71, 7.41], [7.21, 3.1, 0.62], [5.92, 1.08, 12.86], [1.31, 14.44, 11.87], [10.43, 13.42, 10.98], [3.32, 12.79, 1.6], [1.89, 3.05, 12.45], [11.06, 3.03, 2.47], [0.22, 11.15, 9.96], [13.9, 5.05, 7.73], [12.97, 7.97, 4.16], [14.61, 14.14, 0.7], [11.52, 13.83, 2.75], [5.51, 10.24, 9.39], [4.97, 10.27, 2.41], [2.36, 6.28, 5.17], [6.56, 10.26, 5.95], [8.25, 14.7, 1.83], [3.85, 12.07, 8.04], [6.61, 6.64, 0.4], [14.15, 1.63, 5.48], [13.89, 2.81, 12.34], [2.46, 2.37, 2.71]], "Sb": [[13.82, 7.09, 12.12], [3.58, 1.64, 10.09], [9.05, 9.5, 10.93], [12.31, 4.84, 11.09], [8.15, 11.01, 8.49], [4.43, 3.37, 13.87], [8.82, 4.48, 8.63], [12.31, 11.63, 9.38], [8.77, 0.94, 12.14], [10.01, 0.4, 8.24], [11.75, 8.98, 10.24], [5.0, 5.35, 11.86], [10.07, 1.92, 14.73], [6.15, 2.9, 9.97], [11.34, 2.2, 6.4], [11.08, 5.14, 6.97], [10.23, 2.53, 10.24]], "Te": [[14.7, 2.32, 8.46], [2.61, 4.95, 10.03], [5.78, 13.83, 6.73], [3.38, 10.78, 5.48], [3.84, 3.83, 5.93], [1.96, 0.25, 5.03], [12.65, 13.59, 5.61], [14.71, 4.52, 4.97], [4.82, 7.25, 3.82], [6.06, 7.49, 8.35], [3.25, 9.0, 0.23], [8.16, 5.66, 12.91], [13.03, 0.11, 11.66], [9.54, 1.31, 4.38], [11.77, 10.16, 2.62], [5.71, 1.71, 2.98], [6.24, 13.69, 14.72], [0.52, 11.94, 2.35], [7.5, 9.4, 0.53], [5.52, 10.03, 12.2], [10.44, 12.24, 13.82], [7.54, 12.07, 3.55], [0.74, 7.68, 2.96], [0.49, 11.52, 12.82], [1.15, 5.97, 13.51], [8.64, 8.08, 5.2], [2.33, 0.44, 0.23], [4.65, 13.96, 10.94], [12.24, 5.8, 0.79], [14.02, 9.21, 6.56], [1.33, 13.35, 8.53], [2.12, 9.01, 9.63], [13.71, 1.46, 2.57], [8.57, 5.37, 2.07]]}}, "density": {"method": "The volume that VASP's r²SCAN+rVV10 gave after the learned potential's quench.", "known_error": "It was about 4% under the measured density in 32 chalcogenide glasses and films.", "g_per_cm3": 6.23}, "thermal_conductivity": {"method": "Calculated by the harmonic theory of Allen and Feldman, in r²SCAN+rVV10 without spin, by our plane-wave PAW DFT code. That relaxed the cell's atoms again at its volume, to 0.003 eV/Å, and found its force constants by perturbation theory, at 300 eV and Γ. They were interpolated to 4×4×4 wavevectors. The long-ranged forces of the Born charges are left out in this cell, where the filled and empty levels at that k-point, which may be a defect's, lie within 0.5 eV, and the levels there are smeared by 0.05 eV. A mode's diffusivity sums its couplings to the others by the heat flux, and we gave that sum's delta function a Gaussian's standard deviation of 0.27 meV, which is four spacings of the lower half of the modes. The modes have Bose–Einstein statistics, and the structure is frozen at every temperature. Anharmonicity, the long free paths of sound waves, any electrons' heat and a film's interfaces are left out.", "known_error": "It usually reads low, and it failed its check on changes. For about 35 chalcogenide glasses and films at room temperature, it gave a median of about 0.75 of the measured value, and 0.6 to 1.15 for eight in ten. Most bulk selenides read about 0.7, as did Ge₂Sb₂Te₅, the best-measured film, while one laboratory's films and two Te-rich glasses mostly read high. It followed the changes among bulk Ge–Ga–Se glasses, but among like tellurides it did worse than assuming none. Other temperatures are unchecked, and many such glasses soften or crystallise below 600 K.", "at_300_k_w_per_m_k": 0.184, "along_x_y_and_z_at_300_k_w_per_m_k": [0.195, 0.18, 0.178], "by_temperature_w_per_m_k": {"100 K": 0.173, "150 K": 0.18, "200 K": 0.182, "250 K": 0.184, "300 K": 0.184, "400 K": 0.185, "500 K": 0.185, "600 K": 0.186}}, "notes_on_the_results": {"remarks": ["1 of the 6 melts showed Bragg peaks at first, and ended amorphous only when cooled again, faster."]}, "run_times": ["r²SCAN+rVV10 relaxation, perturbation theory and Allen–Feldman sums in our DFT code (102 atoms): 2,669 s on 16 vCPUs (AMD EPYC)."]}